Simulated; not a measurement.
{"formula": "Mg2SeS", "space_group": "R-3m", "property": "dielectric response", "method": {"name": "r²SCAN perturbation theory, at 0 K", "program": "dft", "known_error": "In our tests against measurements, in r²SCAN, electronic permittivities of main-group and closed-shell compounds were typically 4% too high (65 crystals), and static ones under 20 were 4% off (85, mostly measured at room temperature)."}, "notes": ["The indices and the reflectance, at normal incidence, hold well below the gap and above the vibrations, and the polarisability is by Clausius and Mossotti's relation. A single permittivity is a mean over directions, and the single index and the reflectance follow from the mean electronic permittivity. The principal indices are listed lowest first, and the birefringence is their spread.", "Tensors have x along a and y in the plane of a and b, and a Born tensor is that of the atom at its site's listed position, with a row for each direction of the field.", "The listed frequencies are harmonic, at Γ and transverse, with each degenerate set given once. Stability away from Γ wasn't calculated.", "The remaining notes are on the crystal's structure and ground state.", "The gap in r²SCAN is typically 20 to 30% too narrow, by our tests."], "caution": "Some of these results are doubtful; see the notes after them.", "structure": {"cell": {"a": 3.775, "c": 18.497}, "sites": [["Mg", "6c", 0, 0, 0.2469], ["Se", "3a", 0, 0, 0], ["S", "3b", 0, 0, 0.5]], "relaxed_in": "r²SCAN", "starting_structure": "a calculated one from the Alexandria database"}, "values": {"static_permittivity": 16.0, "electronic_permittivity": 5.33, "ionic_permittivity": 10.7, "refractive_index": 2.31, "principal_refractive_indices": [2.303, 2.312, 2.312], "birefringence": 0.009, "reflectance_below_the_gap": 0.157, "electronic_polarisability_Å3_per_formula_unit": 10.7, "static_permittivity_tensor": [[16.1, 0, 0], [0, 16.1, 0], [0, 0, 15.9]], "electronic_permittivity_tensor": [[5.35, 0, 0], [0, 5.35, 0], [0, 0, 5.3]], "born_charges_e": [{"site": "Mg", "mean": 2.36}, {"site": "Se", "mean": -2.3, "tensor": [[-2.32, 0, 0], [0, -2.32, 0], [0, 0, -2.26]]}, {"site": "S", "mean": -2.42, "tensor": [[-2.39, 0, 0], [0, -2.39, 0], [0, 0, -2.47]]}], "infrared_active_frequencies_cm-1": [136, 196, 207, 251], "permittivity_that_each_adds": [0.09, 2.77, 7.05, 0.75], "other_optical_frequencies_cm-1": [191, 350], "highest_polar_longitudinal_frequency_cm-1": 367}, "ground_state": {"method": "r²SCAN", "program": "dft", "energy_above_hull_meV_per_atom": 19, "magnetic_order": "none"}, "notes_on_the_results": {"notes": ["The k-mesh may be coarse for the vibrations. It wasn't refined further, since a small error in their forces would change the static permittivity by under 4%.", "Of the 10.7 that the ions add to the mean permittivity, 7.05 comes from the vibration at 207 cm⁻¹ (kinetic energy 62% Mg and 31% S) and 2.77 from that at 196 cm⁻¹ (63% Mg and 37% Se). The polar vibrations' mean frequency, weighted by what each adds and taken over inverse squares, is 206 cm⁻¹.", "The lowest optical vibration's kinetic energy is 49% S and 44% Se, and the highest one's 100% Mg.", "The structure's symmetry forbids piezoelectricity."]}, "run_times": {"this_property": ["r²SCAN DFPT Γ-point phonons, permittivity and Born charges with their ground state (4 atoms, 108 k-points, further k-points of its own for the field's response): 18 s on 4 vCPUs (AMD EPYC)."]}}